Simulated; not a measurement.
{"formula": "YMoN3", "space_group": "Pmc2_1", "property": "spontaneous polarisation and its reversal", "method": {"name": "r²SCAN, with a search for a non-polar structure from which the Berry phase could be followed, at 0 K", "program": "The DFT code, with our own scripts for that search", "known_error": "In our tests on eight crystals a second program repeated the reference's energy within about 4 meV per atom, but those references all had sound paths to their crystals, and lay less than 200 meV per atom above them."}, "notes": ["The reference was relaxed with its symmetry held, and is given with its own axes, origin and order of sites.", "The search went on to far references, which take a large shear, or a shift of over 1.2 Å for some atom or 0.56 Å as a root mean square.", "Of two far references that were found, DFT was given only the one that a learned potential, PET-OMat, chose after relaxing each itself. No value here is the potential's.", "References were sought only in the crystal's primitive cell. An antipolar order that needs a larger cell wasn't tried, and could lie far lower, even below the crystal.", "The remaining notes are on the crystal's structure and ground state.", "The gap in r²SCAN is typically 20 to 30% too narrow, by our tests."], "caution": "Some of these results are doubtful; see the notes after them.", "values": {"spontaneous_polarisation_μC_per_cm2": null, "switching_barrier_upper_bound_meV_per_atom": null, "polar_well_depth_upper_bound_meV_per_atom": null, "ideal_switching_field_upper_bound_MV_per_cm": null, "reference_energy_above_the_crystal_meV_per_atom": 158, "reference_structure": {"space_group": "P4/mbm", "cell": {"a": 5.406, "c": 4.026}, "sites": [["Y", "2c", 0, 0.5, 0.5], ["Mo", "2a", 0, 0, 0], ["N", "2b", 0, 0, 0.5], ["N", "4g", 0.1767, 0.6767, 0]]}}, "structure": {"cell": {"a": 3.534, "b": 5.966, "c": 6.175}, "sites": [["Y", "2a", 0, 0.1539, 0], ["Mo", "2b", 0.5, 0.3072, 0.4731], ["N", "2a", 0, 0.2268, 0.3678], ["N", "2b", 0.5, 0.1079, 0.7008], ["N", "2b", 0.5, 0.4169, 0.0822]], "relaxed_in": "r²SCAN", "starting_structure": "a calculated one from the Alexandria database"}, "ground_state": {"method": "r²SCAN", "program": "dft", "energy_above_hull_meV_per_atom": 34, "magnetic_order": "none"}, "notes_on_the_results": {"notes": ["No polarisation or barrier is given. The reference is a non-polar structure halfway to the reversed crystal, but it has no gap, or one under 0.15 eV, in r²SCAN (whose gaps are usually too narrow). Each atom is taken straight to a nearby place of its kind in the reversed copy, so routes on which a group turns far, and most on which layers slide, aren't tried.", "Another reference, in space group Pmma, lies 274 meV per atom above the crystal. It gives no polarisation, since it has no gap, or one under 0.15 eV, in r²SCAN (whose gaps are usually too narrow).", "Another reference, in space group Pmma, lies 321 meV per atom above the crystal. It gives no polarisation, since it has no gap, or one under 0.15 eV, in r²SCAN (whose gaps are usually too narrow).", "With no path to it, a reference this high says little of how firmly the crystal is polar, and no depth is given for the polar well.", "A far one, in space group P2/m, lies 595 meV per atom above the crystal. It gives no polarisation, since it has no gap, or one under 0.15 eV, in r²SCAN (whose gaps are usually too narrow).", "The remaining notes are on the crystal's structure and ground state.", "The crystal lies 34 meV per atom above another structure of this formula, one from the Materials Project in space group C2/c."]}, "run_times": {"this_property": ["r²SCAN relaxation, 4 runs (10 atoms, 72 k-points): from 11 s (7 steps) to 29 s (23 steps) on 4 vCPUs (AMD EPYC), summing to 70 s.", "r²SCAN relaxation, 8 runs (10 atoms): from 9 s (264 k-points, 9 steps) to 21 s (576 k-points, 8 steps) on 16 vCPUs (AMD EPYC), summing to 1.8 min.", "r²SCAN single point, 3 runs (10 atoms): from 13 s (768 k-points) to 17 s (756 k-points) on 4 vCPUs (AMD EPYC), summing to 45 s.", "r²SCAN single point (10 atoms, 672 k-points): 13 s on 16 vCPUs (AMD EPYC).", "The learned potential PET-OMat, screening of polarisation-switching paths (10 atoms, 2 paths): 13 s on 4 vCPUs (Intel Xeon).", "Together these used 41 vCPU-minutes."]}}